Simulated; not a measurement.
{"formula": "NaTlCa2F8", "space_group": "Pmmm", "property": "electric field gradients and quadrupole couplings", "method": {"name": "r²SCAN", "program": "dft", "known_error": "In our tests on 74 crystals, 83 quadrupole couplings of various elements lay typically 10% from the measured ones, and within 25% four times in five, though small ones can be far off."}, "notes": ["The gradients are for atoms at rest. Vzz is the tensor's principal value of largest size. A coupling is the size of eQVzz/h, for the isotope's tabulated quadrupole moment Q (Stone, IAEA, INDC(NDS)-0833, 2021). A site's number counts its element's sites in the structure's order.", "Spin–orbit coupling is left out, which can move the gradients at and beside Tl. In our tests it moved some heavy elements' by next to nothing, and Bi's in Bi₂Se₃ by over half.", "We haven't compared a gradient at Tl with measurement, so the known error doesn't cover it.", "The remaining notes are on the crystal's structure and ground state.", "The gap of a halide in r²SCAN is typically 25 to 35% too narrow, by our tests."], "values": {"sites": {"Na": {"Vzz_1e21_V_per_m2": -0.76, "asymmetry": 0.55, "Vzz_axis": "along a", "isotope": "23Na", "quadrupole_coupling_size_MHz": 1.9, "highest_NQR_line_MHz": 0.997}, "Tl": {"Vzz_1e21_V_per_m2": 14.3, "asymmetry": 0.43}, "Ca": {"Vzz_1e21_V_per_m2": 1.35, "asymmetry": 0.7, "isotope": "43Ca", "quadrupole_coupling_size_MHz": 1.34, "highest_NQR_line_MHz": 0.271}, "F1": {"Vzz_1e21_V_per_m2": -1.25, "asymmetry": 0.49}, "F2": {"Vzz_1e21_V_per_m2": -4.39, "asymmetry": 0.72}, "F3": {"Vzz_1e21_V_per_m2": 8.64, "asymmetry": 0.18}}}, "structure": {"cell": {"a": 3.899, "b": 5.415, "c": 7.623}, "sites": [["Na", "1a", 0, 0, 0], ["Tl", "1c", 0, 0, 0.5], ["Ca", "2t", 0.5, 0.5, 0.236], ["F", "2o", 0.5, 0.256, 0], ["F", "2p", 0.5, 0.2417, 0.5], ["F", "4u", 0, 0.2512, 0.271]], "relaxed_in": "r²SCAN", "starting_structure": "a calculated one from the Alexandria database"}, "ground_state": {"method": "r²SCAN", "program": "dft", "energy_above_hull_meV_per_atom": 26, "magnetic_order": "none"}, "run_times": {"this_property": ["r²SCAN single point with electric field gradients (12 atoms, 240 k-points): 19 s on 4 vCPUs (Intel Xeon)."]}}